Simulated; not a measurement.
{"formula": "LiPb2US5", "space_group": "Cmc2_1", "property": "magnetic ground state among collinear orders", "method": {"name": "r²SCAN+rVV10", "program": "dft", "known_error": "On compounds of Ce, Yb and the actinides in our tests, it told rightly whether a magnet has a net moment or is an antiferromagnet in 29 of 41, and gave moments to 30 of 43 that have no magnetic order. Its competing phases and elements may have used any of our builds. Put on one zero, their energies agreed within 0.13 meV per atom in nine of ten, but about one magnetic run in fifty ended in another state."}, "notes": ["The moments are spins alone, and a site's is that within a sphere whose radius is about 0.4 of its atom's shortest bond.", "A label such as S2 counts that element's sites, in the structure's order.", "The values with spin–orbit coupling rest on a further run, with no atom moved and the spins started along c. All the others leave it out. A small change in an actinide's spin doesn't show that the coupling matters little.", "A partly filled 5f shell has several states in r²SCAN, and a calculation can end in one that is up to 0.1 eV per atom above the lowest, with another gap and another ranking of the magnetic orders.", "The moments on uranium are the spins alone, without the orbital moment, which opposes the spin and is usually as large or larger. The real moments on uranium, and their order, may be quite different, or they may vanish.", "r²SCAN puts the filled 5f levels of uranium too high and the empty ones too low, so the real gap may be much wider than r²SCAN's.", "With spin–orbit coupling a gap in r²SCAN+rVV10 is usually too narrow, so it needn't be nearer the real one than the gap without."], "caution": "Some of these results are doubtful; see the notes after them.", "structure": {"cell": {"a": 4.018, "b": 17.059, "c": 12.641}, "sites": [["Li", "4a", 0, 0.0581, 0], ["Pb", "4a", 0, 0.3911, 0.157], ["Pb", "4a", 0, 0.4099, 0.7962], ["U", "4a", 0, 0.2835, 0.4283], ["S", "4a", 0, 0.0026, 0.1715], ["S", "4a", 0, 0.1323, 0.4537], ["S", "4a", 0, 0.2005, 0.06], ["S", "4a", 0, 0.2317, 0.7912], ["S", "4a", 0, 0.4317, 0.3938]], "relaxed_in": "r²SCAN+rVV10", "starting_structure": "a calculated one from the Alexandria database"}, "values": {"magnetic_order": "antiferromagnetic", "kind_of_order_is_decided_in_this_method": true, "net_moment_μB_per_formula_unit": 0.0, "site_moments_μB": {"U": [1.19, -1.19], "S2": [0.05, -0.05], "S5": [0.05, -0.05]}, "with_spin_orbit": {"sizes_of_spin_moments_μB": {"U": 1.06}}, "without_it_on_the_same_k_points": {"sizes_of_spin_moments_μB": {"U": 1.19}}, "list_of_orders": [{"order": "the ground state's order (spins opposed in all of the U–U pairs at 4.02 Å, half at 6.73 Å and half at 8.76 Å)", "energy_meV_per_magnetic_atom": -5.5}, {"order": "spins opposed in none of the U–U pairs at 4.02 Å, all at 6.73 Å and none at 8.76 Å", "energy_meV_per_magnetic_atom": -0.3}, {"order": "spins opposed in none of the U–U pairs at 4.02 Å, half at 6.73 Å and none at 8.76 Å", "energy_meV_per_magnetic_atom": -0.2}, {"order": "spins opposed in none of the U–U pairs at 4.02 Å, all at 6.73 Å and all at 8.76 Å", "energy_meV_per_magnetic_atom": -0.1}, {"order": "parallel spins", "energy_meV_per_magnetic_atom": 0}]}, "ground_state": {"method": "r²SCAN+rVV10", "program": "dft", "energy_above_hull_meV_per_atom": 32}, "notes_on_the_results": {"notes": ["By their coarse meshes of k-points, the list's energies can be several meV off.", "Spins are opposed in all of the U–U pairs at 4.02 Å. The spins form (110) layers 1.7 to 2.2 Å apart, two up and two down.", "This is the lowest state found from eight collinear starts. The list's distances and energies, per U, are from rougher runs with fewer k-points, on the structure relaxed from parallel spins. With the full k-points, and relaxed only where that promised a gain, this state lies 5.5 meV per U below parallel spins. Relaxing this order promised next to no gain, so its structure is the one to which the parallel start relaxed. The list leaves out further states, from 0.0 up.", "The ground state's band edges weren't searched for again with spin–orbit coupling, so its gap with that may be too wide."]}}